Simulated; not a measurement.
{"formula": "Ca5V3O12F", "space_group": "P6_3/m", "property": "Bader charges", "method": {"name": "r²SCAN, with Bader's analysis of the density", "program": "our DFT code", "known_error": "In our tests on over 100 crystals, our DFT code's and VASP's mean charges of an element differed by 0.01 e in the median, and by about 0.3 e at most, in perchlorates, where our DFT code's match a calculation with all the electrons."}, "notes": ["Sites are numbered by element in the order of the structure's list, and are given only where an element's atoms differ by 0.05 e or more.", "A Bader charge is not an oxidation state: in a salt it's usually smaller, and in an alloy it also counts how the atoms share the space.", "Our own script averages the atoms' charges, and gives any maximum of the density on a bond between two like atoms of a non-metal or metalloid to those atoms.", "The remaining notes are on the crystal's structure and ground state.", "In our tests on thirteen oxides of pentavalent V, the gap in r²SCAN was from 13% narrower than the measured one to 30% wider, and more often wider."], "structure": {"cell": {"a": 9.74, "c": 6.943}, "sites": [["Ca", "4f", "1/3", "2/3", 0.0018], ["Ca", "6h", 0.2437, 0.006, 0.25], ["V", "6h", 0.4002, 0.3711, 0.25], ["O", "6h", 0.1706, 0.6769, 0.25], ["O", "6h", 0.5281, 0.1329, 0.25], ["O", "12i", 0.0883, 0.3358, 0.5568], ["F", "2a", 0, 0, 0.25]], "relaxed_in": "r²SCAN", "starting_structure": "a calculated one from the Alexandria database"}, "values": {"mean_charges_e": {"Ca": 1.65, "V": 2.23, "O": -1.17, "F": -0.86}, "charges_of_unlike_sites_e": {"O1": -1.17, "O2": -1.22, "O3": -1.15}, "mean_basin_volumes_Å3": {"Ca": 12.1, "V": 7.4, "O": 15.4, "F": 18.2}}, "ground_state": {"method": "r²SCAN", "program": "our DFT code", "energy_above_hull_meV_per_atom": 0, "magnetic_order": "none"}, "run_times": {"this_property": ["Our DFT code, r²SCAN single point with Bader charges (42 atoms, 96 k-points): 16 s on 16 vCPUs (AMD EPYC)."]}}